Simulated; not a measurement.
{"formula": "InPSe3S", "space_group": "P1", "property": "Seebeck coefficient against doping and temperature", "of": {"carriers": "electrons"}, "method": {"name": "Boltzmann equation at a constant relaxation time, on HSE06's bands with spin–orbit coupling, as our own script fitted them to its levels and r²SCAN's", "program": "The DFT code and BoltzTraP2 26.3.1", "known_error": "In our only tests with gaps over 1 eV in r²SCAN, on three oxides and TiCoSb, whose gaps reach 2.2 eV, it fell short of all 14 measured coefficients, typically by a third."}, "notes": ["BoltzTraP2 interpolated the bands from 456 k-points that symmetry leaves distinct, and misses further points near the edges by about 1 meV.", "Each mass is that of one parabolic band with as many electrons and the same conductivity or Seebeck coefficient.", "The values without an axis are for grains of all orientations side by side. In so low a symmetry the axes are the conductivity's principal ones, which are found anew at each doping and temperature.", "While one sign of carrier conducts, the coefficient depends on how the relaxation time changes with energy, and not on its length. The second set of values has scattering in proportion to the density of states, which in doped crystals missed measurements by more, nearly always falling short, and sometimes had the wrong sign.", "Doping only moves the Fermi level in the static crystal's bands, which is crude at 10²¹ per cm³. Phonon drag and polarons are left out, and whether the crystal can be so doped or so heated isn't calculated.", "The remaining notes are on the crystal's structure and ground state.", "The gap in r²SCAN+rVV10 is typically 20 to 30% too narrow, by our tests."], "values": {"net_doping_per_cm3": [1e+18, 1e+19, 1e+20, 1e+21], "seebeck_coefficient_microvolt_per_K": {"300 K": [-481, -286, -116, -41], "600 K": [-580, -383, -198, -80], "900 K": [-646, -449, -259, -113]}, "seebeck_coefficient_with_scattering_by_density_of_states_microvolt_per_K": {"300 K": [-431, -238, -79, 5], "600 K": [-520, -323, -140, -4], "900 K": [-571, -374, -182, -24]}, "seebeck_coefficient_by_axis_microvolt_per_K": {"best conducting": {"300 K": [-480, -284, -115, -40], "600 K": [-576, -378, -193, -78], "900 K": [-639, -441, -251, -111]}, "second": {"300 K": [-480, -285, -117, -46], "600 K": [-581, -384, -200, -87], "900 K": [-650, -452, -263, -120]}, "third": {"300 K": [-483, -288, -119, -39], "600 K": [-586, -389, -204, -77], "900 K": [-654, -457, -265, -108]}}, "conductivity_over_relaxation_time_1e18_per_ohm_m_s": {"300 K": [0.032, 0.32, 3.1, 29], "600 K": [0.031, 0.31, 3.1, 27], "900 K": [0.029, 0.29, 2.9, 24]}, "conductivity_over_relaxation_time_by_axis_1e18_per_ohm_m_s": {"best conducting": {"300 K": [0.042, 0.42, 4.2, 36], "600 K": [0.041, 0.41, 4.0, 33], "900 K": [0.038, 0.38, 3.7, 30]}, "second": {"300 K": [0.028, 0.28, 2.7, 27], "600 K": [0.027, 0.27, 2.7, 25], "900 K": [0.026, 0.26, 2.6, 23]}, "third": {"300 K": [0.025, 0.25, 2.5, 23], "600 K": [0.025, 0.25, 2.5, 22], "900 K": [0.025, 0.25, 2.4, 20]}}, "fermi_level_above_the_conduction_band_bottom_eV": {"300 K": [-0.08, -0.02, 0.08, 0.33], "600 K": [-0.21, -0.09, 0.05, 0.31], "900 K": [-0.38, -0.2, 0.0, 0.28]}, "conductivity_mass_in_electron_masses": {"300 K": [0.89, 0.89, 0.9, 0.98], "600 K": [0.91, 0.91, 0.91, 1.0], "900 K": [0.96, 0.96, 0.97, 1.2]}, "seebeck_mass_in_electron_masses": {"300 K": [0.91, 0.91, 0.94, 1.4], "600 K": [0.98, 0.98, 1.0, 1.4], "900 K": [1.1, 1.1, 1.1, 1.4]}, "highest_power_factor_over_relaxation_time_1e10_W_per_m_K2_s": {"300 K": 4.9, "600 K": 17, "900 K": 31}, "doping_at_that_power_factor_per_cm3": {"300 K": 1e+21, "600 K": 1e+21, "900 K": 9e+20}, "seebeck_coefficient_at_that_power_factor_microvolt_per_K": {"300 K": -41, "600 K": -80, "900 K": -117}, "with_a_coefficient_of_at_least_100_microvolt_per_K": {"highest_power_factor_over_relaxation_time_1e10_W_per_m_K2_s": {"300 K": 4.3, "600 K": 16}, "doping_at_that_power_factor_per_cm3": {"300 K": 1e+20, "600 K": 5e+20}, "seebeck_coefficient_at_that_power_factor_microvolt_per_K": {"300 K": -102, "600 K": -101}}, "gap_of_these_bands_eV": 2.54}, "structure": {"cell": {"a": 5.828, "b": 5.89, "c": 6.224, "alpha": 118.25, "beta": 117.39, "gamma": 89.58}, "sites": [["In", "1a", 0, 0, 0], ["P", "1a", 0.7572, 0.2538, 0.4947], ["Se", "1a", 0.1302, 0.1786, 0.7487], ["Se", "1a", 0.4392, 0.8795, 0.2517], ["Se", "1a", 0.622, 0.5721, 0.7438], ["S", "1a", 0.8335, 0.3656, 0.2634]], "relaxed_in": "r²SCAN+rVV10", "starting_structure": "a calculated one from the Open Quantum Materials Database"}, "ground_state": {"method": "r²SCAN+rVV10", "program": "dft", "energy_above_hull_meV_per_atom": 23, "magnetic_order": "none"}, "notes_on_the_results": {"notes": ["The bands are r²SCAN's, corrected by a fit to HSE06's own levels at 60 k-points. Near the edges the fit misses a point that is left out of it by about 4 meV, on average.", "The bands have a gap of 2.54 eV, against a gap of 1.96 eV in r²SCAN with spin–orbit coupling.", "Within 0.3 eV of their bottom, the conduction bands have minima at the zone-boundary point k = (0, 0, 0.5) (one valley), at Γ (one valley, 0.13 eV higher) and at the zone-boundary point k = (0.5, −0.5, 0) (one valley, 0.28 eV higher). Here k is in the reciprocal axes of the conventional cell. Valleys with a barrier of under 15 meV between them count as one.", "The highest power factor is sought among the dopings of 10¹⁷ to 10²¹ per cm³ that give the coefficient the carriers' own sign, and leave the Fermi level within 0.5 eV of the gap. At 300 and 600 K it is still rising at one of those limits. At 300 and 600 K its coefficient is under 100 μV/K in size, so the carriers' own conduction of heat would leave a poor thermoelectric."]}, "run_times": {"this_property": ["r²SCAN single point, 2 runs (6 atoms): 11 s (4×4×4 k-mesh) and 30 s (294 k-points) on 4 vCPUs (AMD EPYC).", "r²SCAN single point with band energies (6 atoms, 4×4×4 k-mesh, bands at 229 k-points): 15 s on 16 vCPUs (AMD EPYC).", "r²SCAN single point with band energies, 2 runs (6 atoms, 4×4×4 k-mesh): 12 s (bands at 15 k-points) and 16 s (bands at 44 k-points) on 4 vCPUs (AMD EPYC).", "r²SCAN+SOC single point with band energies, 7 runs (6 atoms, 4×4×4 k-mesh): from 9 s (bands at 14 k-points) to 24 s (bands at 152 k-points) on 16 vCPUs, summing to 1.9 min.", "Gaussian-process model of a hybrid's correction to the bands, 3 runs: 3 to 4 s each on 4 vCPUs (Intel Xeon), summing to 10 s.", "HSE06+SOC single point with band energies, 2 runs (6 atoms, 36 k-points, light settings): 71 s (bands at 23 k-points) and 73 s (bands at 18 k-points) on 16 vCPUs (AMD EPYC).", "BoltzTraP2, band interpolation and Boltzmann transport (6 atoms, 10 bands, 456 irreducible k-points): 16 s on 4 vCPUs (Intel Xeon).", "BoltzTraP2, band interpolation and search for valleys (6 atoms, 10 bands, 456 irreducible k-points): 9 s on 4 vCPUs (AMD EPYC).", "Together these used 80 vCPU-minutes."]}}